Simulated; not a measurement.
{"formula": "CaTiO3", "space_group": "I4/mcm", "property": "shifts of the vibrations at Γ with pressure", "method": {"name": "harmonic modes at Γ, from force constants by perturbation theory in r²SCAN, in cells with 2% less and more volume, with the shape and atoms relaxed", "program": "The DFT code, with our own scripts for the modes and their slopes", "known_error": "In our tests on 14 insulators without moments, half of 62 measured slopes, all under 10 cm⁻¹ per GPa, were met within 0.4, and nine in ten within 1.1."}, "notes": ["A Grüneisen parameter is −d ln ν/d ln V, and a slope is that times the frequency over the bulk modulus, both at zero pressure and 0 K.", "A line whose frequency is imaginary or zero is given no shift.", "In our tests, two codes' Grüneisen parameters differed by up to 0.15 for lines above 170 cm⁻¹, and mostly by up to 0.4 for those from 90 to 150, and none under 90 was compared. For a line near 90 cm⁻¹ that pressure softens fast, they were −5.9 and −4.4.", "Polar modes are taken at their transverse frequencies.", "A negative frequency is an imaginary one.", "The remaining notes are on the crystal's structure and ground state.", "The gap in r²SCAN is typically 20 to 30% too narrow, by our tests."], "caution": "Some of these results are doubtful; see the notes after them.", "values": {"highest_mode_slope_cm-1_per_GPa": null, "highest_mode_gruneisen_parameter": null, "least_gruneisen_parameter_of_modes_from_50_cm-1": null, "modes": [{"frequency_cm-1": -106, "symmetry": "Eg", "allowed_in": "Raman", "gruneisen_parameter": null, "slope_cm-1_per_GPa": null, "kinetic_energy_and_motion": "O 90%"}, {"frequency_cm-1": -40, "symmetry": "Eu", "allowed_in": "infrared", "gruneisen_parameter": null, "slope_cm-1_per_GPa": null, "kinetic_energy_and_motion": "O 63%, Ti 24%; stretches Ti–O"}, {"frequency_cm-1": 132, "symmetry": "A2u", "allowed_in": "infrared", "gruneisen_parameter": null, "slope_cm-1_per_GPa": null, "kinetic_energy_and_motion": "O 52%, Ti 48%; stretches Ti–O"}, {"frequency_cm-1": 181, "symmetry": "Eu", "allowed_in": "infrared", "gruneisen_parameter": null, "slope_cm-1_per_GPa": null, "kinetic_energy_and_motion": "Ca 52%, Ti 43%"}, {"frequency_cm-1": 193, "symmetry": "Eg", "allowed_in": "Raman", "gruneisen_parameter": null, "slope_cm-1_per_GPa": null, "kinetic_energy_and_motion": "Ca 88%"}, {"frequency_cm-1": 214, "symmetry": "B2g", "allowed_in": "Raman", "gruneisen_parameter": null, "slope_cm-1_per_GPa": null, "kinetic_energy_and_motion": "Ca 100%"}, {"frequency_cm-1": 231, "symmetry": "A2u", "allowed_in": "infrared", "gruneisen_parameter": null, "slope_cm-1_per_GPa": null, "kinetic_energy_and_motion": "Ca 70%, Ti 17%"}, {"frequency_cm-1": 264, "symmetry": "Eu", "allowed_in": "infrared", "gruneisen_parameter": null, "slope_cm-1_per_GPa": null, "kinetic_energy_and_motion": "O 94%"}, {"frequency_cm-1": 293, "symmetry": "A1g", "allowed_in": "Raman", "gruneisen_parameter": null, "slope_cm-1_per_GPa": null, "kinetic_energy_and_motion": "O 100%"}, {"frequency_cm-1": 300, "symmetry": "B1u", "allowed_in": "neither Raman nor infrared", "gruneisen_parameter": null, "slope_cm-1_per_GPa": null, "kinetic_energy_and_motion": "O 100%"}, {"frequency_cm-1": 438, "symmetry": "Eu", "allowed_in": "infrared", "gruneisen_parameter": null, "slope_cm-1_per_GPa": null, "kinetic_energy_and_motion": "Ti 96%; stretches Ti–O"}, {"frequency_cm-1": 440, "symmetry": "A1u", "allowed_in": "neither Raman nor infrared", "gruneisen_parameter": null, "slope_cm-1_per_GPa": null, "kinetic_energy_and_motion": "Ti 100%"}, {"frequency_cm-1": 455, "symmetry": "Eg", "allowed_in": "Raman", "gruneisen_parameter": null, "slope_cm-1_per_GPa": null, "kinetic_energy_and_motion": "O 99%"}, {"frequency_cm-1": 471, "symmetry": "B2g", "allowed_in": "Raman", "gruneisen_parameter": null, "slope_cm-1_per_GPa": null, "kinetic_energy_and_motion": "O 100%"}, {"frequency_cm-1": 517, "symmetry": "A2g", "allowed_in": "neither Raman nor infrared", "gruneisen_parameter": null, "slope_cm-1_per_GPa": null, "kinetic_energy_and_motion": "O 100%; stretches Ti–O"}, {"frequency_cm-1": 526, "symmetry": "B1g", "allowed_in": "Raman", "gruneisen_parameter": null, "slope_cm-1_per_GPa": null, "kinetic_energy_and_motion": "O 100%; stretches Ti–O"}, {"frequency_cm-1": 533, "symmetry": "Eu", "allowed_in": "infrared", "gruneisen_parameter": null, "slope_cm-1_per_GPa": null, "kinetic_energy_and_motion": "O 100%; stretches Ti–O"}, {"frequency_cm-1": 566, "symmetry": "A2u", "allowed_in": "infrared", "gruneisen_parameter": null, "slope_cm-1_per_GPa": null, "kinetic_energy_and_motion": "O 100%; stretches Ti–O"}, {"frequency_cm-1": 843, "symmetry": "A2g", "allowed_in": "neither Raman nor infrared", "gruneisen_parameter": null, "slope_cm-1_per_GPa": null, "kinetic_energy_and_motion": "O 100%; stretches Ti–O"}], "bulk_modulus_GPa": 188, "percent_change_of_axes_for_1_percent_of_volume": {"a": 0.38, "c": 0.23}}, "measured": ["Measured on CaTiO3 (Pnma): bulk modulus 171 GPa (high-pressure diffraction).", "Measured on CaTiO3 (perovskite, Pnma): bulk modulus 177 GPa (adiabatic).", "Measured on CaTiO3 (Pnma): bulk modulus 176 GPa."], "structure": {"cell": {"a": 5.362, "c": 7.778}, "sites": [["Ca", "4b", 0, 0.5, 0.25], ["Ti", "4c", 0, 0, 0], ["O", "4a", 0, 0, 0.25], ["O", "8h", 0.1914, 0.6914, 0]], "relaxed_in": "r²SCAN", "starting_structure": "a calculated one from the Materials Project"}, "ground_state": {"method": "r²SCAN", "program": "dft", "energy_above_hull_meV_per_atom": 18, "magnetic_order": "none"}, "notes_on_the_results": {"notes": ["An imaginary frequency means that in r²SCAN the crystal would distort along that vibration. Moving the atoms along the vibration at 106i cm⁻¹ would lower the space group to C2/c or C2/m, or further, depending on how its components are combined.", "No shift counts as a value, since the structure is unstable as calculated.", "Its harmonic spectrum, by frozen waves, has a mode of 106i cm⁻¹ at Γ, so the crystal may distort at 0 K, and all of this is for the undistorted structure.", "The remaining notes are on the crystal's structure and ground state.", "The crystal lies 18 meV per atom above another structure of this formula, a measured one (COD 1567488) in space group Pnma."]}, "run_times": {"this_property": ["r²SCAN relaxation in a fixed cell, 5 runs (10 atoms, 7×7×7 k-mesh): from 8 s (1 step) to 18 s (3 steps) on 4 vCPUs (AMD EPYC), summing to 62 s.", "r²SCAN DFPT Γ-point phonons with their ground state, 3 runs (10 atoms, 5×5×5 k-mesh): 11 to 12 s each on 16 vCPUs (AMD EPYC), summing to 35 s.", "Together these used 13 vCPU-minutes."]}}